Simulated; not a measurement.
{"formula": "Hf3Co2In3", "space_group": "P-62m", "property": "altermagnetism and spin splitting", "method": {"name": "r²SCAN", "program": "dft", "known_error": "Its classing of a given order agreed with a second analysis for all 137 antiferromagnets in our tests, and r²SCAN overstated the largest splitting by 40% in the one metal that we set against photoemission (Yang et al., arXiv:2405.12575)."}, "notes": ["The remaining notes are on the crystal's structure and ground state.", "r²SCAN puts the magnetic metals Cr, Fe and Co too low in energy beside many of their compounds, so one that has been made can seem unstable, most of all where that element is among its competing phases.", "r²SCAN can give a metal moments that are too large, or that the real one lacks, and can choose the wrong order."], "structure": {"cell": {"a": 7.269, "c": 3.244}, "sites": [["Hf", "3f", 0.4238, 0, 0], ["Co", "2d", "1/3", "2/3", 0.5], ["In", "3g", 0.765, 0, 0.5]], "relaxed_in": "r²SCAN", "starting_structure": "a calculated one from the Alexandria database"}, "values": {"is_altermagnet": true, "largest_spin_moment_within_a_sphere_μB": 1.21, "wave_type": "i", "mean_splitting_in_the_top_1_eV_of_filled_states_eV": 0.014, "mean_splitting_in_the_bottom_1_eV_of_empty_states_eV": 0.014, "largest_splitting_in_those_filled_states_eV": 0.121, "largest_spin_polarisation_of_a_current_percent": 0, "is_clearly_below_other_sorts_of_order": null, "best_other_order_less_best_altermagnet_meV_per_magnetic_atom": 29}, "ground_state": {"method": "r²SCAN", "program": "dft", "energy_above_hull_meV_per_atom": 10, "magnetic_order": "antiferromagnetic"}, "notes_on_the_results": {"notes": ["In the calculated order, spins are parallel out to 3.24 Å, and opposed in all of the Co–Co pairs at 4.20 Å and in all at 5.30 Å. The real crystal's pattern can be another.", "It is an altermagnet, of i-wave type. No translation or inversion takes one spin's atoms to the other's, but a twofold rotation does. So the two spins' bands are split, with a sign that changes across six surfaces through Γ. Of the orders that were searched, the best that isn't an altermagnet lies 29 meV per Co higher. That compares the best order of each sort on the structure and k-points of the search's rougher runs, and so leaves out what each gains by relaxing. An order that alternates from cell to cell is no altermagnet. For each of the 3 distinct ways to double the cell, the one that is most like this order was also run, with no atom moved from this order's own relaxed structure. The lowest of those, which alternates across the (100) planes, lies 30 meV per Co higher. The energy that is given for the best other order counts the lowest of the doubled cells too.", "The splittings leave out spin–orbit coupling, and are between each band and the same band of the other spin at its k-point. A mean splitting is over a mesh of 1,009 k-points that is skewed to keep off the planes where symmetry allows no splitting. The largest splitting found in the top 1 eV of the filled states is 0.12 eV, between −0.57 and −0.44 eV from the Fermi level, at a point near k = (0.36, 0.09, 0.32). Bands are paired in order of energy, which understates a splitting where they cross. By its symmetry, a current is unpolarised in every direction. Here k is in the reciprocal axes of the conventional cell."]}, "run_times": {"this_property": ["r²SCAN single point with band energies (8 atoms, 735 k-points, bands at 504 k-points, spin-polarised): 57 s on 16 vCPUs (AMD EPYC).", "r²SCAN single point (8 atoms, 432 k-points, spin-polarised): 51 s on 4 vCPUs (AMD EPYC).", "r²SCAN single point, 5 runs (16 atoms, spin-polarised): from 28 s (6×6×6 k-mesh) to 75 s (216 k-points) on 16 vCPUs (AMD EPYC), summing to 3.9 min.", "Together these used 82 vCPU-minutes."]}}